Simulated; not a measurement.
{"formula": "Ca4YO(BO3)3", "space_group": "Cm", "property": "large polarons", "method": {"name": "r²SCAN, by Fröhlich's model and Feynman's solution of it, from the band masses, the Born charges and the vibrations at Γ", "program": "dft", "known_error": "In our tests on six simple semiconductors and halides, the electrons' coupling lay within 20% of the value that follows from measurements in five (listed by Devreese, arXiv:cond-mat/0004497) and was half of it in CuCl (whose measured phonon we took from memory), and holes, edges of d or f bands and compounds of Pb, Bi or Po weren't tested."}, "notes": ["Masses are in electron masses, at the polar phonons' energy from each band edge, and α is the Fröhlich coupling. The model leaves out short-range forces, which can trap a carrier whatever its α.", "The remaining notes are on the crystal's structure and ground state.", "The gap in r²SCAN is typically 20 to 30% too narrow, by our tests."], "caution": "Some of these results are doubtful; see the notes after them.", "structure": {"cell": {"a": 8.056, "b": 15.989, "c": 3.524, "beta": 101.22}, "sites": [["Ca", "4b", 0, 0.1121, 0], ["Ca", "4b", 0.1206, 0.317, 0.326], ["Y", "2a", 0.3615, 0, 0.6756], ["B", "2a", 0.7316, 0, 0.3722], ["B", "4b", 0.3081, 0.194, 0.7538], ["O", "2a", 0.1898, 0, 0.0958], ["O", "2a", 0.557, 0, 0.2762], ["O", "4b", 0.1494, 0.1729, 0.5569], ["O", "4b", 0.3179, 0.4254, 0.4201], ["O", "4b", 0.3297, 0.2684, 0.9514], ["O", "4b", 0.4442, 0.1411, 0.7492]], "relaxed_in": "r²SCAN", "starting_structure": "a calculated one from the Materials Project"}, "values": {"electron_frohlich_coupling": 2.95, "electron_polaron_binding_meV": 192, "electron_polaron_mass_m_e": 1.3, "hole_frohlich_coupling": 6.59, "hole_polaron_binding_meV": null, "hole_polaron_mass_m_e": null, "mean_longitudinal_polar_phonon_meV": 62}, "ground_state": {"method": "r²SCAN", "program": "dft", "energy_above_hull_meV_per_atom": 2, "magnetic_order": "none"}, "notes_on_the_results": {"notes": ["ε∞ is 3.02 and ε₀ is 10.2, and 1/ε∞ − 1/ε₀, as a mean over directions, is 0.232. The longitudinal polar modes that screen most lie between 33 and 166 meV. One mean stands for them only roughly.", "Electrons, at Γ: the conductivity mass is 0.66, and α uses ⟨√m⟩² = 0.68. Summed over the polar modes, α is 2.95, and with a mean phonon of 62 meV the length √(ħ/2mω) is 9.4 Å. The polaron is bound by 192 meV, and its mass is 1.3.", "Holes, at Γ: the conductivity mass is 3.0, and α uses ⟨√m⟩² = 3.4. Summed over the polar modes, α is 6.59, and with a mean phonon of 62 meV the length √(ħ/2mω) is 4.2 Å. The polaron is bound by 468 meV, and its mass is 78. With the band's anisotropy, the coupling is taken to add to the polaron's mass as α = 7.74 would in a round band. By direction and band, the masses run from about 1.9 to 12 or more, so one mass stands for them only roughly. The polaron's binding and mass count as no value, since so strongly coupled a carrier may well trap itself and hop, which a large polaron's model doesn't describe."]}, "run_times": {"this_property": ["r²SCAN DFPT Γ-point phonons, permittivity and Born charges with their ground state (18 atoms, 48 k-points, further k-points of its own for the field's response): 55 s on 16 vCPUs (AMD EPYC).", "r²SCAN single point with band energies (18 atoms, 48 k-points, bands at 105 k-points): 12 s on 16 vCPUs (AMD EPYC).", "Together these used 18 vCPU-minutes."]}}